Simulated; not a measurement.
{"formula": "Y3Ga2Al7", "space_group": "Cmmm", "property": "relaxed structure and formation energy", "method": {"name": "r²SCAN", "program": "dft", "known_error": "On alloys and other crystals with few anions or none in our tests, it missed measured formation enthalpies by 0.05 eV per atom and volumes by 1.5% on average. Its competing phases and elements may have used any of our builds. Put on one zero, their energies agreed within 0.13 meV per atom in nine of ten, but about one magnetic run in fifty ended in another state."}, "notes": ["A learned potential took the relaxation's first steps, and DFT finished it. No distortion of lower symmetry was looked for, except any that an order of spins or orbitals brings, so the crystal may be unstable against one.", "The hull is built from a list of measured and predicted phases of these elements, in the same method. Most of those were relaxed by a learned potential and then loosely by DFT, which in a few left the potential's cell as it was.", "In our tests the cohesive energies of 22 transition metals missed by 0.4 eV per atom on average, and a compound carries its elements' errors in proportion.", "The states at the Fermi level are averaged over about 0.1 eV.", "A label such as Y1 counts that element's sites, in the structure's order.", "The formation energy is relative to hcp Y (ferromagnetic in r²SCAN, unlike the real metal; the moments lower that metal by about 40 meV per Y atom), α-Ga and fcc Al.", "Our list of phases has no other structure of this formula, so none was compared."], "values": {"formation_energy_eV_per_atom": -0.436, "energy_above_hull_meV_per_atom": 69, "cohesive_energy_eV_per_atom": 4.03, "band_gap_eV": 0.0, "states_at_fermi_level_per_eV_per_atom": 0.3, "unenhanced_sommerfeld_coefficient_mJ_per_K2_per_mol_of_atoms": 0.7, "density_g_per_cm3": 4.16, "volume_Å3_per_atom": 19.79, "magnetic_order": "none", "dimensions_of_bonding": 3, "is_polar": false, "nearest_neighbours_Å": {"Al–Al": 2.45, "Ga–Al": 2.46, "Y–Al": 2.95, "Y–Ga": 3.18}, "neighbours": {"Y1": "12 Al (4 at 2.95, 4 at 3.02 and 4 at 3.08 Å) [cuboctahedron]", "Y2": "4 Ga at 3.18 Å and 10 Al at 3.21 to 3.46 Å", "Ga": "5 Al (1 at 2.46, 2 at 2.57 and 2 at 2.61 Å) and 4 Y at 3.18 Å", "Al1": "4 Y at 2.95 Å and 8 Al (4 at 3.03 and 4 at 3.06 Å) [cuboctahedron]", "Al2": "2 Al at 2.45 Å, 1 Ga at 2.46 Å and 6 Y (4 at 3.21 and 2 at 3.23 Å)", "Al3": "2 Ga at 2.61 Å (108° apart), 6 Al (4 at 2.95 and 2 at 3.03 Å) and 4 Y (2 at 3.08 and 2 at 3.41 Å) [distorted cuboctahedron]", "Al4": "2 Ga at 2.57 Å (106° apart), 6 Al (4 at 2.95 and 2 at 3.06 Å) and 4 Y (2 at 3.02 and 2 at 3.46 Å) [distorted cuboctahedron]"}, "lowest_mixture_of_other_formulas": [{"formula": "YAl3", "space_group": "P6_3/mmc", "share_of_atoms": 0.667, "formation_energy_eV_per_atom": -0.468, "structure_is_from": "the Materials Project"}, {"formula": "YGa2", "space_group": "P6/mmm", "share_of_atoms": 0.25, "formation_energy_eV_per_atom": -0.773, "structure_is_from": "the Materials Project"}, {"formula": "Al", "share_of_atoms": 0.083}], "energy_above_that_mixture_meV_per_atom": 69}, "structure": {"cell": {"a": 4.229, "b": 27.386, "c": 4.101}, "sites": [["Y", "2a", 0, 0, 0], ["Y", "4j", 0, 0.3189, 0.5], ["Ga", "4i", 0, 0.1377, 0], ["Al", "2c", 0.5, 0, 0.5], ["Al", "4i", 0, 0.2276, 0], ["Al", "4i", 0, 0.4184, 0], ["Al", "4j", 0, 0.081, 0.5]], "relaxed_in": "r²SCAN", "before_relaxation": {"source": "a calculated one from the Alexandria database", "space_group": "Cmmm", "cell": {"a": 4.236, "b": 27.705, "c": 4.104}, "sites": [["Y", "2a", 0, 0, 0], ["Y", "4j", 0, 0.3189, 0.5], ["Ga", "4i", 0, 0.1384, 0], ["Al", "2c", 0.5, 0, 0.5], ["Al", "4i", 0, 0.2277, 0], ["Al", "4i", 0, 0.4186, 0], ["Al", "4j", 0, 0.081, 0.5]]}}, "notes_on_the_results": {"notes": ["No lower state came from starting with parallel or opposed spins."]}, "run_times": {"relaxation_and_ground_state": ["The learned potential PET-MAD, first guess at the structure, which DFT may not use (12 atoms): 14 s on 4 vCPUs (AMD EPYC).", "r²SCAN single point, 9 runs (12 atoms): from 7 s (160 k-points, light settings) to 30 s (140 k-points, spin-polarised, light settings) on 4 vCPUs (AMD EPYC), summing to 2.1 min.", "r²SCAN single point, 4 runs: from 9 s (12 atoms, 384 k-points) to 16 s (24 atoms, 90 k-points, spin-polarised, light settings) on 16 vCPUs (AMD EPYC), summing to 49 s.", "r²SCAN relaxation, 2 runs (12 atoms, 4 steps): 9 s (168 k-points) and 14 s (384 k-points) on 16 vCPUs (AMD EPYC).", "r²SCAN single point with band energies (12 atoms, 196 k-points, bands at 179 k-points): 14 s on 16 vCPUs (AMD EPYC).", "Together these used 32 vCPU-minutes."]}}